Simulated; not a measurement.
{"formula": "Y2ScSi2", "space_group": "P4/mbm", "property": "magnetic ground state among collinear orders", "method": {"name": "r²SCAN", "program": "dft", "known_error": "On metals with no moment on V to Ni or in an f shell in our tests, it told rightly whether a magnet has a net moment or is an antiferromagnet in 4 of 7, gave moments to 7 of 18 that have no magnetic order, and made weak magnets' moments several times too large. Its competing phases and elements may have used any of our builds. Put on one zero, their energies agreed within 0.13 meV per atom in nine of ten, but about one magnetic run in fifty ended in another state."}, "notes": ["The moments are spins alone, and a site's is that within a sphere whose radius is about 0.4 of its atom's shortest bond.", "The polarisation is averaged over about 0.1 eV."], "caution": "Some of these results are doubtful; see the notes after them.", "structure": {"cell": {"a": 7.253, "c": 4.243}, "sites": [["Y", "4g", 0.176, 0.676, 0], ["Sc", "2b", 0, 0, 0.5], ["Si", "4h", 0.3797, 0.8797, 0.5]], "relaxed_in": "r²SCAN", "starting_structure": "a calculated one from the Open Quantum Materials Database"}, "values": {"magnetic_order": "ferromagnetic", "kind_of_order_is_decided_in_this_method": false, "net_moment_μB_per_formula_unit": 0.61, "magnetisation_T": 0.064, "site_moments_μB": {"Y": 0.06, "Sc": 0.18}, "spin_polarisation_at_fermi_level_percent": 14, "list_of_orders": [{"order": "parallel spins", "energy_meV_per_magnetic_atom": 0}, {"order": "no moments", "energy_meV_per_magnetic_atom": 6.5}]}, "ground_state": {"method": "r²SCAN", "program": "dft", "energy_above_hull_meV_per_atom": 0}, "notes_on_the_results": {"notes": ["By their coarse meshes of k-points, the list's energies can be several meV off.", "The magnetic order is undecided, since a rougher run with opposed spins, which are slight within the atomic spheres, ended near or below parallel spins and wasn't followed up. The values are for the lowest of the other states. DFT often gives a metal weak moments that the real one lacks, so this one's may not be real.", "No state is clearly lower than this one, of those found from nine collinear starts. The list's distances and energies, per Sc, are from rougher runs with fewer k-points, on the structure relaxed from parallel spins. With the two compared states relaxed and with the full k-points, the best other state lies 15.4 meV per Sc higher. Most of the moment lies outside the spheres of the atoms that count as magnetic, so these energies aren't couplings between those atoms' spins. One rougher run, whose opposed spins are slight within the atomic spheres, ended 3.5 meV per Sc above parallel spins, and isn't counted among the other states. So parallel spins may lead by less or not at all."]}}